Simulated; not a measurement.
{"formula": "ZrTi3Mn2", "space_group": "P4/mmm", "property": "optical response and colour of a metal", "method": {"name": "r²SCAN", "program": "dft", "known_error": "In our tests on 21 metals, its reflectance near 633 nm missed the measured one by 4 percentage points in the median, but by 19 to 28 in copper, TiN and AuAl₂, and in an earlier test by 38 in VN."}, "notes": ["The spectrum is that of independent particles, without local fields or spin–orbit coupling. The free electrons' damping isn't calculated, but taken as 0.1 eV. The transitions between bands are smeared by 0.1 eV, and their lifetimes, which would smooth peaks and dips, are left out.", "A reflectance is a flat surface's at normal incidence, and the colour is that of its mirror reflection in daylight. They and ε are means over polarisations. The film is free-standing and has that mean ε, and the sunlight is AM1.5G. The sphere is far smaller than the wavelength, and a value for a range is a mean over photon energy. The dip is the lowest clear local minimum from 390 to 750 nm, and its place is only rough.", "These are the figures of the magnetic order that is given, and can change much with that order. The plasma energy and colour can be far off if the moments are false. Its magnetic order, with its orbitals, has less symmetry than the structure, and so adds to any difference between polarisations. Domains, or warmth, would average that part out.", "The lowest plasmon is taken as the first energy at which ε₁ rises through zero with an ε₂ under 2, or under 5 if that zero is sharp. The strongest peak of energy loss can lie far higher. Over 8 eV ε₁ often grazes zero, so the plasmon can be many eV wide, and another zero could have counted. Its energy hasn't been tested against measurement.", "The remaining notes are on the crystal's structure and ground state.", "r²SCAN can give a metal moments that are too large, or that the real one lacks, and can choose the wrong order."], "caution": "The crystal's structure or ground state is in some doubt; see the notes after the results.", "values": {"unscreened_plasma_energy_of_free_electrons_eV": 3.5, "least_unscreened_plasma_energy_over_polarisations_eV": 2.42, "polarisation_of_plasmon_and_onset": "across c", "lowest_plasmon_eV": 9.75, "interband_onset_eV": null, "reflectance_percent": {"450 nm": 53, "550 nm": 54, "633 nm": 54, "650 nm": 55}, "permittivity_at_633_nm": {"ε1": 2.8, "ε2": 23}, "dip_in_reflectance": {"wavelength_nm": 450, "reflectance_percent": 53}, "interband_ε2": {"0.5 eV": 91, "0.75 eV": 51, "1 eV": 40, "1.25 eV": 32, "1.5 eV": 30, "2 eV": 23, "3 eV": 22, "5 eV": 9.2}, "colour_CIELAB": {"L*": 78, "a*": 0, "b*": 0, "C*": 1}, "sunlight_absorbed_by_an_opaque_piece_percent": 40, "daylight_through_a_10_nm_film_percent": 19, "width_of_hyperbolic_range_eV": 0.0, "absorption_of_a_small_sphere_in_water_um2_per_um3": {"400 to 700 nm": 11, "700 to 1350 nm": 4.6}, "mean_interband_ε2_from_800_to_2500_nm": 44}, "structure": {"cell": {"a": 3.024, "c": 10.24}, "sites": [["Zr", "1a", 0, 0, 0], ["Ti", "1d", 0.5, 0.5, 0.5], ["Ti", "2h", 0.5, 0.5, 0.2183], ["Mn", "2g", 0, 0, 0.3516]], "relaxed_in": "r²SCAN", "starting_structure": "a calculated one from the Alexandria database"}, "ground_state": {"method": "r²SCAN", "program": "dft", "energy_above_hull_meV_per_atom": 56, "magnetic_order": "ferrimagnetic"}, "notes_on_the_results": {"notes": ["The free electrons' plasma energy is 3.50 eV (3.9 across c and 2.4 along c). The plasmon is given for light polarised across c, where the crystal conducts best. That polarisation's ε₁ first rises through zero at 1.18 eV, but with an ε₂ of 27 that is too damped to count as a plasmon. The lowest zero that is sharp, or has little loss, is the plasmon at 9.75 eV.", "For light polarised across c, the ε₂ of the transitions between bands is already over 1 at 0.3 eV, the lowest energy that is looked at, so no onset is given. A clear window, in which it stays under 1 just above the plasmon, is looked for only where the plasmon lies under 5 eV.", "At 633 nm, depending on the polarisation, it reflects 55% across c and 52% along c, a contrast of 3 points.", "The absorption of a small sphere of it in water has no strong, clear peak between 0.5 and 5 eV, but rises to 44 μm² per μm³ by 5 eV. The sphere's plasmon needs ε₁ near −3.5 and a small ε₂.", "From 1.19 eV to 1.83 eV, ε₁ is negative for one polarisation and positive for another, and that is the widest of several such stretches. But to count as hyperbolic it has to be larger in size than ε₂ in both, and no such range is 0.05 eV wide. Within that stretch it comes nearest at 1.40 eV, where ε is 5.7 + 29i across c and −8.9 + 36i along c.", "The remaining notes are on the crystal's structure and ground state.", "In its magnetic order, a distortion shifts atoms by up to 0.02 Å, which is averaged out in the structure that is given."]}, "run_times": {"this_property": ["r²SCAN single point with independent-particle optics (6 atoms, 972 k-points, 100 bands, k·p interpolation between the k-points, spin-polarised): 2.3 min on 4 vCPUs (AMD EPYC)."]}}